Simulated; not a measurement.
{"formula": "CaAlH5", "space_group": "P2_1/c", "property": "large polarons", "method": {"name": "r²SCAN, by Fröhlich's model and Feynman's solution of it, from the band masses, the Born charges and the vibrations at Γ", "program": "dft", "known_error": "In our tests on six simple semiconductors and halides, the electrons' coupling lay within 20% of the value that follows from measurements in five (listed by Devreese, arXiv:cond-mat/0004497) and was half of it in CuCl (whose measured phonon we took from memory), and holes, edges of d or f bands and compounds of Pb, Bi or Po weren't tested."}, "notes": ["Masses are in electron masses, at the polar phonons' energy from each band edge, and α is the Fröhlich coupling. The model leaves out short-range forces, which can trap a carrier whatever its α.", "Here k is in the reciprocal vectors of the cell that is given.", "The remaining notes are on the crystal's structure and ground state.", "The gap in r²SCAN is typically 20 to 30% too narrow, by our tests."], "values": {"electron_frohlich_coupling": 1.56, "electron_polaron_binding_meV": 179, "electron_polaron_mass_m_e": 1.1, "hole_frohlich_coupling": 1.66, "hole_polaron_binding_meV": 190, "hole_polaron_mass_m_e": 1.2, "mean_longitudinal_polar_phonon_meV": 112}, "structure": {"cell": {"a": 8.309, "b": 6.901, "c": 12.346, "beta": 128.4}, "sites": [["Ca", "4e", 0.1595, 0.2296, 0.3497], ["Ca", "4e", 0.2815, 0.7693, 0.0433], ["Al", "4e", 0.2863, 0.2196, 0.6579], ["Al", "4e", 0.3059, 0.6921, 0.3106], ["H", "4e", 0.0612, 0.2137, 0.6308], ["H", "4e", 0.111, 0.7115, 0.1395], ["H", "4e", 0.1503, 0.5639, 0.3359], ["H", "4e", 0.1957, 0.6135, 0.8373], ["H", "4e", 0.2356, 0.057, 0.5381], ["H", "4e", 0.2281, 0.0979, 0.0461], ["H", "4e", 0.3842, 0.0296, 0.7875], ["H", "4e", 0.389, 0.1444, 0.3027], ["H", "4e", 0.4531, 0.6965, 0.7759], ["H", "4e", 0.4961, 0.6951, 0.4826]], "relaxed_in": "r²SCAN", "starting_structure": "a measured one from the Crystallography Open Database"}, "ground_state": {"method": "r²SCAN", "program": "dft", "energy_above_hull_meV_per_atom": 0, "magnetic_order": "none"}, "notes_on_the_results": {"notes": ["ε∞ is 4.11 and ε₀ is 10.9, and 1/ε∞ − 1/ε₀, as a mean over directions, is 0.151. The longitudinal polar modes that screen most lie between 36 and 204 meV. One mean stands for them only roughly.", "Electrons, at Γ: the conductivity mass is 0.79, and α uses ⟨√m⟩² = 0.80. Summed over the polar modes, α is 1.56, and with a mean phonon of 113 meV the length √(ħ/2mω) is 6.5 Å. The polaron is bound by 179 meV, and its mass is 1.1.", "Holes, at the zone-boundary point k = (0.5, 0, 0): the conductivity mass is 0.85, and α uses ⟨√m⟩² = 0.89. Summed over the polar modes, α is 1.66, and with a mean phonon of 112 meV the length √(ħ/2mω) is 6.2 Å. The polaron is bound by 190 meV, and its mass is 1.2."]}, "run_times": {"this_property": ["r²SCAN DFPT Γ-point phonons, permittivity and Born charges with their ground state (56 atoms, 24 k-points, further k-points of its own for the field's response): 98 s on 16 vCPUs (AMD EPYC).", "r²SCAN single point with band energies, 2 runs (56 atoms, 24 k-points, bands at 105 k-points): 27 to 29 s each on 16 vCPUs.", "Together these used 41 vCPU-minutes."]}}